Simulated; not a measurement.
{"formula": "Ra2MnNbO6", "space_group": "I4/mmm", "property": "magnetic ordering temperature, exchange couplings and magnons", "method": {"name": "r²SCAN+U (U = 1.7 eV on Mn) fit to collinear orders' energies, with a classical Monte Carlo", "program": "The DFT code and UppASD 6.0.2", "known_error": "On oxides and fluorides with a U it was mostly too low, and came within a quarter of the measured ordering temperature for 7 of 9 in our first test but only 1 of 11 in a second, where it gave 0.1 to 2 times the measured one, and it was far too high for a ferromagnetic iodide."}, "notes": ["These values belong to the calculated collinear order, which may well not be the real one, and another order would have others.", "The couplings are from the energies of collinear orders, with the relaxed crystal held. 14 runs were made, in cells of up to 40 atoms. The k-meshes have 16 to 36 points.", "The model leaves out anisotropy, which can hold a collinear order against a small gain.", "The Curie–Weiss temperature is much rougher than an ordering temperature, and can have the wrong sign where couplings compete.", "A coupling's neighbours are the number of such pairs that an atom of its first site has, on average.", "With the same couplings, quantum spins S would have mean-field and Curie–Weiss temperatures (S + 1)/S times as large as these classical ones.", "With a U the couplings and magnons may still be too strong. Classical spins order too low, which can hide that in the temperature.", "The values leave out spin–orbit coupling.", "The remaining notes are on the crystal's structure and ground state.", "Nearly all the compounds of Ra from which the hull is built are copies of like elements' compounds, so a missing competing phase is likelier than usual.", "In our tests on oxides, the gap in r²SCAN with a U missed measured ones by 0.5 eV on average, and was about as often too wide as too narrow.", "r²SCAN+U can choose the wrong magnetic order, or give one to a crystal that really has none."], "caution": "Some of these results are doubtful; see the notes after them.", "structure": {"cell": {"a": 5.645, "c": 8.876}, "sites": [["Ra", "4d", 0, 0.5, 0.25], ["Mn", "2a", 0, 0, 0], ["Nb", "2b", 0, 0, 0.5], ["O", "4e", 0, 0, 0.2788], ["O", "8h", 0.245, 0.245, 0]], "relaxed_in": "r²SCAN+U (U = 1.7 eV on Mn)", "starting_structure": "a guess, made by putting other elements into another crystal's structure, with its cell estimated from like compounds, by learned potentials and a fit to DFT's volumes"}, "values": {"neel_temperature_K": null, "mean_field_temperature_K": null, "curie_weiss_temperature_K": -44, "model_keeps_the_order": false, "magnon_bandwidth_meV": null, "mean_spins_with_what_they_induce_μB": {"Mn": 4.0}, "chief_couplings": [{"pair": "Mn–Mn", "distance_Å": 5.65, "neighbours": 4, "spins": "opposed", "J_meV": -1.85}, {"pair": "Mn–Mn", "distance_Å": 5.97, "neighbours": 8, "spins": "half opposed", "J_meV": -0.18}, {"pair": "Mn–Mn", "distance_Å": 7.98, "neighbours": 4, "spins": "parallel", "J_meV": -0.07}, {"pair": "Mn–Mn", "distance_Å": 8.88, "neighbours": 2, "spins": "parallel", "J_meV": -1.15}]}, "ground_state": {"method": "r²SCAN+U", "program": "dft", "energy_above_hull_meV_per_atom": 29, "magnetic_order": "antiferromagnetic"}, "notes_on_the_results": {"notes": ["They are fitted to E = −Σ J e·e over pairs of unit vectors, so a positive J favours parallel spins. There are 4 couplings, out to 8.9 Å, which take in those of longer bonds. The fit misses the energies by 0.08 meV per spin, where those energies span 10 meV per spin. One of the orders lies 2.3 meV per spin below the calculated order.", "All of one atom's couplings add up to: Mn +4.84 meV. In such a sum each counts as positive where it favours this order. In the model, parallel spins lie 8.1 meV per spin above this order, with the structure held.", "Cooled in UppASD, the model ends in a spiral or canted state, 2.3 meV per spin below this order. That gain is 48.6% of the cooled state's energy. In that state the Mn–Mn pairs at 5.97 Å that are opposed in this order have a mean cosine of 0.00, and the Mn–Mn pairs at 8.88 Å that are parallel in this order have a mean cosine of −1.00.", "In a classical Monte Carlo (UppASD) the cooled state orders at 26 K, against 36 K in mean field. Since that state isn't the collinear order that was calculated, neither of its temperatures is given as a value.", "The remaining notes are on the crystal's structure and ground state.", "In rougher runs, whose k-points may differ, another magnetic order lies only 1.0 meV per Mn above the one that is given, and has a gap in r²SCAN+U that is about 0.7 eV wider."]}, "run_times": {"this_property": ["r²SCAN+U single point, 10 runs (spin-polarised): from 33 s (20 atoms, 36 k-points) to 3.8 min (40 atoms, 16 k-points) on 4 vCPUs (Intel Xeon), summing to 15 min.", "r²SCAN+U single point, 4 runs (40 atoms, 16 k-points, spin-polarised): 48 to 74 s each on 16 vCPUs (Intel Xeon), summing to 3.8 min.", "UppASD, classical Heisenberg Monte Carlo temperature scan with the model's ground state (2 spins and 18 couplings per cell, supercells of some thousands of spins): 26 s on 16 vCPUs (AMD EPYC).", "Together these used 2.1 vCPU-hours."]}}